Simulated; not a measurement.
{"molecule": "Zr(MeCp)", "what": "How (methylcyclopentadienyl)zirconium ionises, takes up an electron and breaks into ions, in the gas", "formula": "C6H7Zr", "ligands": {"MeCp": "methylcyclopentadienyl"}, "about": "Each species is calculated as one molecule in vacuum, in its lowest form found. Molecules are chosen to fill series, and some have never been made.", "series": ["The ions of M(MeCp), in the gas", "The ions of ZrX, in the gas", "Ions by the loss of MeCp from M(MeCp), in the gas", "Ions by the loss of X from ZrX, in the gas"], "method": {"program": "PySCF 2.15.1, with density fitting. Our own code converges most of its orbitals, by direct minimisation, moves the atoms, and does some of its sums in a faster order.", "structures": "Relaxed in ωB97X-D3(BJ) and def2-TZVP (def2-SVP on C and H past 12 atoms), with core potentials beyond Kr, and with diffuse s and p functions for an anion. Differences of its forces gave the harmonic vibrations. Hirshfeld's charges and spins rest on spherical, spin-restricted Hartree–Fock atoms in their ground configurations, with fractional fillings.", "search": "A neutral's shapes, conformers and spins were searched with the learned potential OrbMol-v2, and then with DFT. Each ion was relaxed in its likely spins, first in def2-SVP, from the neutral's structure, from forms that the potential proposed and, with up to 8 atoms, from stretched and bent ones. It's the lowest form that any start reached, even if its bonds changed. Other isomers weren't searched for, and may lie lower.", "energies": "Differences of single points on those structures, with all electrons and scalar relativity (X2C), in x2c-TZVPPall with diffuse s, p and d functions (on H, x2c-TZVPall with a diffuse s). Each electronic state is the lowest found in ωB97X-D3(BJ), and the other methods start from it. Open shells are unrestricted, and so is a singlet where that was found to lower it. The main method is ωB97M-V, whose VV10 term is added after convergence, and B2GP-PLYP is a double hybrid. Each species has the spin that is lowest in ωB97M-V, unless all three other functionals put another lower. PBE0, and r²SCAN more so, tend to spread a hole or an extra electron too widely, which makes such ions too stable. An anion counts only if it holds its electron, in ωB97M-V and at its own structure, since the energy of one that doesn't depends on the basis.", "CCSD(T)": "On BHandHLYP's determinant of the same state, in x2c-QZVPPall with diffuse s to f functions (on H, x2c-TZVPPall with diffuse s and p). The empty orbitals are cut to the natural ones with fillings over about 10⁻⁴, and MP2 adds the rest. The valence is correlated, with the outer core of groups 1 to 12 and the filled d shell of groups 13 and 14. It isn't extrapolated to a complete basis.", "shared_terms": "Every method's value includes the same spin–orbit shift, from two-component X2C with Boettger's screening, in a split-valence basis, with 30% exact and 70% non-collinear Slater exchange, whose spin part is scaled where a transition metal's spin would otherwise change. In tests that scaling itself lowered a state by up to 0.14 eV (2% of an ionisation energy), and which states had it isn't recorded. The shift can also miss much of a degenerate level's lowering, which matters most in small radicals of heavy metals. Adiabatic values and thresholds are for 0 K, with the same unscaled zero-point energies. Vertical ones have none. An affinity is positive where the anion lies below the neutral.", "neutrals_whose_search_was_refined_in_PBE0-D3(BJ)_in_dft": ["MeCp"]}, "checks_against_measurements": ["On 24 measured vertical ionisation energies of transition metals' compounds (d⁰ and d¹⁰ halides and oxides, metallocenes and two carbonyls), ωB97M-V is off by a mean of 0.22 eV (2.3%), which passes the limit of 5% that was set beforehand, as do its trends. It had no case like this one, so this counts as unchecked.", "On 23 measured adiabatic ionisation energies of transition metals' compounds (small oxides, carbonyls, Cp compounds and three monofluorides), ωB97M-V is off by a mean of 0.22 eV (2.9%), which passes the limit of 5% that was set beforehand, as do its trends. It had no case like this one, so this counts as unchecked.", "On 36 measured adiabatic electron affinities of transition metals' compounds (mostly oxides and carbonyls, with only two halides), ωB97M-V is off by a mean of 0.20 eV (9.8%), which passes the limit of 12% that was set beforehand, as do its trends. It had no case like this one, so this counts as unchecked.", "On 14 measured vertical detachment energies (two thirds of them of metal halides' closed-shell anions), ωB97M-V is off by a mean of 0.13 eV (2.7%), but that is too few to judge. It gave no value for 1 more. Its mean signed error is -2.0%, and its largest is 0.22 eV. Its differences between related molecules are 17% off, and 5 of the 5 that are clearly not zero have the right sign. The other methods' mean errors are PBE0-D3(BJ) 11.1% on 14, r²SCAN-D4 15.0% on 14, B2GP-PLYP-D3(BJ) 5.4% on 14, CCSD(T) 1.2% on 14.", "On 16 measured thresholds of dissociative ionisation (of halomethanes, three hydrides and three carbonyls), ωB97M-V is off by a mean of 0.25 eV (2.1%), which passes the limit of 3% that was set beforehand, as do its trends. It had no case like this one, so this counts as unchecked.", "Vertical affinities and the other thresholds have no check of their own."], "check_of_the_search": "120 of these molecules, of up to 25 atoms, were drawn at random and calculated again from other starts, with twice the search. Of 63 main-group ones, 59 kept their ionisation energies and adiabatic affinity within 0.05 eV (about 0.5% of an ionisation energy), and in 1 a value changed by over 0.2 eV or only one search found the ion. Of 57 with a transition metal, 54 kept their ionisation energies and adiabatic affinity within 0.05 eV (about 0.5% of an ionisation energy), and in none a value changed by over 0.2 eV or only one search found the ion.", "check_in_a_second_code": "Psi4 1.11 repeated ωB97M-V's single points for 56 small molecules drawn at random, from its own first guess and with no search for the electronic state. Of 99 adiabatic ionisation energies and affinities, 88 agree within 0.02 eV (about 0.2% of an ionisation energy, or 1% of an affinity), and 9 differ by over 0.1 eV. In 8 of those Psi4's total energies are the higher, as they would be if it stopped in a higher state. The median difference is 0.3 meV. ", "doubts": ["One determinant may give only part of the spin–orbit lowering of the free Zr, so thresholds that produce it may be too high.", "One determinant may give only part of the spin–orbit lowering of the free Zr⁺, so thresholds that produce it may be too high.", "One determinant may give only part of the spin–orbit lowering of the free Zr⁻, so thresholds that produce it may be too high.", "Some of these results are doubtful; see the notes after them."], "ionisation": {"vertical_ionisation_energy": {"eV": {"ωB97M-V": 5.24, "PBE0-D3(BJ)": 5.36, "r²SCAN-D4": 5.37, "B2GP-PLYP-D3(BJ)": 5.1, "CCSD(T)": 5.33}, "agreement": "They agree on its sign, and span 0.27 eV (5% of ωB97M-V's).", "of_which_eV": {"spin–orbit": 0.0}}, "adiabatic_ionisation_energy": {"eV": {"ωB97M-V": 5.24, "PBE0-D3(BJ)": 5.36, "r²SCAN-D4": 5.37, "B2GP-PLYP-D3(BJ)": 5.1, "CCSD(T)": 5.33}, "agreement": "They agree on its sign, and span 0.27 eV (5% of ωB97M-V's).", "of_which_eV": {"zero-point": 0.03, "spin–orbit": 0.0}}, "the_ion's_relaxation_from_the_neutral's_structure_in_ωB97M-V_eV": -0.02, "the_orbital_that_is_emptied_in_ωB97M-V": {"percent_on": {"Zr 4d": 81, "C 2p": 8, "Zr 5s": 7}, "rms_radius_Å": 1.7, "without_that_electron_it_is_a": "triplet"}}, "attachment": {"vertical_electron_affinity": {"eV": {"ωB97M-V": 0.6, "PBE0-D3(BJ)": 0.58, "r²SCAN-D4": 0.6, "B2GP-PLYP-D3(BJ)": 0.75, "CCSD(T)": 0.84}, "agreement": "They agree on its sign, and span 0.26 eV (43% of ωB97M-V's).", "of_which_eV": {"spin–orbit": 0.0}}, "adiabatic_electron_affinity": {"eV": {"ωB97M-V": 0.65, "PBE0-D3(BJ)": 0.61, "r²SCAN-D4": 0.64, "B2GP-PLYP-D3(BJ)": 0.79, "CCSD(T)": 0.89}, "agreement": "They agree on its sign, and span 0.28 eV (43% of ωB97M-V's).", "of_which_eV": {"zero-point": 0.02, "spin–orbit": 0.0}}, "anion's_vertical_detachment_energy": {"eV": {"ωB97M-V": 0.63, "PBE0-D3(BJ)": 0.6, "r²SCAN-D4": 0.63, "B2GP-PLYP-D3(BJ)": 0.79, "CCSD(T)": 0.87}, "agreement": "They agree on its sign, and span 0.27 eV (43% of ωB97M-V's).", "of_which_eV": {"spin–orbit": 0.0}}, "the_ion's_relaxation_from_the_neutral's_structure_in_ωB97M-V_eV": -0.03, "the_extra_electron's_orbital_in_the_relaxed_anion_in_ωB97M-V": {"percent_on": {"Zr 5s": 74, "beyond the free atoms' filled and partly filled shells": 23}, "rms_radius_Å": 2.9, "without_that_electron_it_is_a": "quartet"}}, "breaking": {"a_threshold_is": "The least energy that an electron has to bring, for two parts at rest in their lowest forms. An ion can appear later than that, since no barrier or rate of breaking is calculated, and attachment happens only at the molecule's resonances, which aren't calculated either. A negative threshold means that the step gives out energy. To break a bond into neutrals or an ion pair, an electron usually has to excite the molecule first, which can take several eV more than the energy given. Only the breaks that are listed were calculated, and another, such as one within a ligand or the loss of H2 or HX, may need less.", "breaks": [{"parts": [{"species": "Zr", "name": "zirconium atom", "spins": {"Zr": "triplet", "Zr⁺": "quartet", "Zr⁻": "quartet"}, "in_ωB97M-V_eV": {"adiabatic ionisation energy": 6.56, "adiabatic electron affinity": 0.29}}, {"species": "MeCp", "name": "methylcyclopentadienyl radical", "spins": {"MeCp": "doublet", "MeCp⁺": "triplet", "MeCp⁻": "singlet"}, "in_ωB97M-V_eV": {"adiabatic ionisation energy": 8.0, "adiabatic electron affinity": 1.6}}], "thresholds": [{"bond dissociation energy at 0 K": "Zr(MeCp) → Zr + MeCp", "eV": {"ωB97M-V": 3.88, "PBE0-D3(BJ)": 4.35, "r²SCAN-D4": 4.19, "B2GP-PLYP-D3(BJ)": 3.9, "CCSD(T)": 3.97}, "agreement": "They agree on its sign, and span 0.47 eV (12% of ωB97M-V's).", "of_which_eV": {"zero-point": -0.1, "spin–orbit": -0.05}}, {"dissociative ionisation": "e⁻ + Zr(MeCp) → Zr⁺ + MeCp + 2 e⁻", "eV": {"ωB97M-V": 10.44, "PBE0-D3(BJ)": 10.67, "r²SCAN-D4": 10.55, "B2GP-PLYP-D3(BJ)": 10.42, "CCSD(T)": 10.6}, "agreement": "They agree on its sign, and span 0.25 eV (2% of ωB97M-V's).", "of_which_eV": {"zero-point": -0.1, "spin–orbit": -0.01}, "dissociation_energy_of_Zr(MeCp)⁺_into_these_in_ωB97M-V_eV": 5.2}, {"dissociative ionisation": "e⁻ + Zr(MeCp) → Zr + MeCp⁺ + 2 e⁻", "eV": {"ωB97M-V": 11.88, "PBE0-D3(BJ)": 12.25, "r²SCAN-D4": 12.04, "B2GP-PLYP-D3(BJ)": 11.78, "CCSD(T)": 12.05}, "agreement": "They agree on its sign, and span 0.47 eV (4% of ωB97M-V's).", "of_which_eV": {"zero-point": -0.07, "spin–orbit": -0.05}, "dissociation_energy_of_Zr(MeCp)⁺_into_these_in_ωB97M-V_eV": 6.65}, {"dissociative attachment": "e⁻ + Zr(MeCp) → Zr⁻ + MeCp", "eV": {"ωB97M-V": 3.59, "PBE0-D3(BJ)": 3.75, "r²SCAN-D4": 3.52, "B2GP-PLYP-D3(BJ)": 3.71, "CCSD(T)": 3.66}, "agreement": "They agree on its sign, and span 0.23 eV (6% of ωB97M-V's).", "of_which_eV": {"zero-point": -0.1, "spin–orbit": 0.0}, "dissociation_energy_of_Zr(MeCp)⁻_into_these_in_ωB97M-V_eV": 4.24}, {"dissociative attachment": "e⁻ + Zr(MeCp) → Zr + MeCp⁻", "eV": {"ωB97M-V": 2.28, "PBE0-D3(BJ)": 2.8, "r²SCAN-D4": 2.69, "B2GP-PLYP-D3(BJ)": 2.25, "CCSD(T)": 2.32}, "agreement": "They agree on its sign, and span 0.55 eV (24% of ωB97M-V's).", "of_which_eV": {"zero-point": -0.12, "spin–orbit": -0.05}, "dissociation_energy_of_Zr(MeCp)⁻_into_these_in_ωB97M-V_eV": 2.93}, {"ion pair": "e⁻ + Zr(MeCp) → Zr⁺ + MeCp⁻ + e⁻", "eV": {"ωB97M-V": 8.84, "PBE0-D3(BJ)": 9.13, "r²SCAN-D4": 9.05, "B2GP-PLYP-D3(BJ)": 8.77, "CCSD(T)": 8.94}, "agreement": "They agree on its sign, and span 0.36 eV (4% of ωB97M-V's).", "of_which_eV": {"zero-point": -0.12, "spin–orbit": -0.01}}]}], "notes": ["In ωB97M-V the lowest dissociative ionisation here is e⁻ + Zr(MeCp) → Zr⁺ + MeCp + 2 e⁻, at 10.44 eV. It's the lowest in the other methods too.", "In ωB97M-V the lowest dissociative attachment here is e⁻ + Zr(MeCp) → Zr + MeCp⁻, at 2.28 eV. It's the lowest in the other methods too."]}, "structures": [{"species": "Zr(MeCp)", "spin": "quartet", "⟨S²⟩_in_ωB97M-V": 3.75, "spins_relaxed": ["doublet", "quartet"], "electronic_energies_of_other_low_spins_over_this_one_eV": {"doublet": {"ωB97M-V": 0.02, "PBE0-D3(BJ)": 0.24, "r²SCAN-D4": 0.19, "B2GP-PLYP-D3(BJ)": -0.07, "note": "This is a mixture of spins (⟨S²⟩ is 1.30 in ωB97M-V), so the pure doublet's gap may differ much."}}, "starts_relaxed": {"by the learned potential": 50, "by DFT": 2}, "in_ωB97X-D3(BJ)": {"parts": [{"part": "Zr", "count": 1, "Hirshfeld_charge_e": 0.15, "Hirshfeld_spin": 2.59}, {"part": "MeCp", "count": 1, "distances_Å": {"Zr–C": [2.407, 2.407, 2.408, 2.409, 2.41]}, "Hirshfeld_charge_e": -0.14, "Hirshfeld_spin": 0.41}], "zero_point_energy_eV": 3.031, "atoms_Å": "Zr 0.000 0.000 0.000; C 2.096 0.891 0.782; C 1.797 1.542 -0.451; C 2.613 1.474 -1.712; C 0.615 2.315 -0.253; C 0.184 2.136 1.094; C 1.099 1.256 1.734; H 2.951 0.238 0.964; H 1.983 1.610 -2.604; H 3.130 0.507 -1.802; H 3.381 2.266 -1.721; H 0.135 2.944 -1.004; H -0.690 2.598 1.554; H 1.052 0.925 2.772"}}, {"species": "Zr(MeCp)⁺", "spin": "triplet", "⟨S²⟩_in_ωB97M-V": 2.0, "spins_relaxed": ["singlet", "triplet", "quintet"], "electronic_energies_of_other_low_spins_over_this_one_eV": {"singlet": {"ωB97M-V": 0.13, "PBE0-D3(BJ)": 0.16, "r²SCAN-D4": 0.16, "B2GP-PLYP-D3(BJ)": 0.14, "note": "This is a mixture of spins (⟨S²⟩ is 0.99 in ωB97M-V), so the pure singlet's gap may differ much. It's probably about twice as large."}}, "starts_relaxed": {"by the learned potential": 42, "by DFT": 6}, "in_ωB97X-D3(BJ)": {"parts": [{"part": "Zr", "count": 1, "Hirshfeld_charge_e": 0.8, "Hirshfeld_spin": 1.78}, {"part": "MeCp", "count": 1, "distances_Å": {"Zr–C": [2.359, 2.361, 2.4, 2.403, 2.451]}, "Hirshfeld_charge_e": 0.2, "Hirshfeld_spin": 0.22}], "zero_point_energy_eV": 3.057, "atoms_Å": "Zr 0.000 0.000 0.000; C -1.230 -0.613 -1.968; C -0.600 0.618 -2.295; C 0.412 0.838 -3.382; C -1.108 1.603 -1.406; C -2.071 0.993 -0.548; C -2.147 -0.388 -0.898; H -1.059 -1.563 -2.478; H -0.108 1.098 -4.318; H 1.093 1.668 -3.143; H 1.005 -0.068 -3.577; H -0.825 2.658 -1.406; H -2.676 1.503 0.203; H -2.821 -1.128 -0.465"}}, {"species": "Zr(MeCp)⁻", "spin": "triplet", "⟨S²⟩_in_ωB97M-V": 2.19, "spins_relaxed": ["singlet", "triplet", "quintet"], "electronic_energies_of_other_low_spins_over_this_one_eV": {"singlet": {"ωB97M-V": 0.29, "PBE0-D3(BJ)": 0.36, "r²SCAN-D4": 0.3, "B2GP-PLYP-D3(BJ)": 0.34, "note": "This is a mixture of spins (⟨S²⟩ is 0.93 in ωB97M-V), so the pure singlet's gap may differ much. It's probably about twice as large."}, "quintet": {"ωB97M-V": 0.4, "PBE0-D3(BJ)": 0.2, "r²SCAN-D4": 0.14, "B2GP-PLYP-D3(BJ)": 0.34}}, "starts_relaxed": {"by the learned potential": 42, "by DFT": 6}, "in_ωB97X-D3(BJ)": {"parts": [{"part": "Zr", "count": 1, "Hirshfeld_charge_e": -0.47, "Hirshfeld_spin": 1.5}, {"part": "MeCp", "count": 1, "distances_Å": {"Zr–C": [2.438, 2.44, 2.44, 2.444, 2.444]}, "Hirshfeld_charge_e": -0.53, "Hirshfeld_spin": 0.5}], "zero_point_energy_eV": 3.007, "atoms_Å": "Zr 0.000 0.000 0.000; C 2.133 0.880 0.792; C 1.827 1.558 -0.425; C 2.638 1.522 -1.690; C 0.656 2.342 -0.196; C 0.238 2.141 1.154; C 1.152 1.237 1.766; H 2.975 0.203 0.945; H 1.999 1.677 -2.573; H 3.139 0.548 -1.809; H 3.418 2.308 -1.692; H 0.168 2.981 -0.933; H -0.631 2.595 1.630; H 1.106 0.875 2.793"}}], "notes_on_the_results": {"doubts": ["The methods disagree on the spin of Zr(MeCp): the doublet is lower in B2GP-PLYP-D3(BJ), by up to 0.07 eV. The relaxed Zr(MeCp) is taken as the quartet in every method.", "In B2GP-PLYP-D3(BJ), Zr(MeCp) slid away from the electronic state that it started in.", "In ωB97M-V, Zr(MeCp)⁻ is a mixture of spins (⟨S²⟩ is 2.19, against 2.00 for a pure triplet), and no energy is corrected for that.", "The methods disagree on the spin of MeCp⁺: the singlet is lower in ωB97M-V, by up to 0.04 eV. The relaxed MeCp⁺ is taken as the triplet in every method.", "In ωB97M-V, Zr(MeCp)⁻ at the neutral's structure is a mixture of spins (⟨S²⟩ is 2.19, against 2.00 for a pure triplet), and no energy is corrected for that.", "In B2GP-PLYP-D3(BJ), Zr(MeCp) at the anion's structure slid away from the electronic state that it started in."]}, "run_times": ["search over shapes, conformers and spins, with the learned potential OrbMol-v2 (14 atoms): 66 s on 4 vCPUs (AMD EPYC).", "ωB97X-D3(BJ) relaxations of a neutral species, with its vibrations, and its single points in four functionals and with spin–orbit coupling, and its ions at that structure, its Hartree–Fock orbitals and its dipole in small fields, in PySCF (14 atoms): 1,584 s on 8 vCPUs (AMD EPYC).", "CCSD(T) in a quadruple-zeta basis, in PySCF, 6 runs (14 atoms): 3,040 to 7,032 s each on 16 vCPUs (AMD EPYC, Intel Xeon).", "search over the ions' shapes, conformers and spins, with the learned potential OrbMol-v2, 2 runs (13 to 14 atoms): 95 to 146 s each on 4 vCPUs (AMD EPYC).", "ωB97X-D3(BJ) relaxations of a cation, with its vibrations, and its single points in four functionals and with spin–orbit coupling, in PySCF (14 atoms): 1,064 s on 8 vCPUs (AMD EPYC).", "ωB97X-D3(BJ) relaxations of an anion, with its vibrations, and its single points in four functionals and with spin–orbit coupling, in PySCF (14 atoms): 2,158 s on 8 vCPUs (Intel Xeon).", "ωB97X-D3(BJ) relaxations of a neutral species, with its vibrations, and its single points in four functionals and with spin–orbit coupling, and its ions at that structure, its Hartree–Fock orbitals and its dipole in small fields, in PySCF, 2 runs (1 to 13 atoms): 118 to 669 s each on 4 vCPUs (AMD EPYC).", "CCSD(T) in a quadruple-zeta basis, in PySCF, 3 runs (1 atoms): 18 to 35 s each on 4 vCPUs (AMD EPYC).", "ωB97X-D3(BJ) relaxations of a cation, with its vibrations, and its single points in four functionals and with spin–orbit coupling, in PySCF, 2 runs (1 to 13 atoms): 58 to 481 s each on 4 vCPUs (AMD EPYC).", "ωB97X-D3(BJ) relaxations of an anion, with its vibrations, and its single points in four functionals and with spin–orbit coupling, in PySCF, 2 runs (1 to 13 atoms): 65 to 534 s each on 4 vCPUs (AMD EPYC).", "CCSD(T) in a quadruple-zeta basis, in PySCF, 6 runs (13 atoms): 183 to 767 s each on 8 vCPUs (AMD EPYC)."]}